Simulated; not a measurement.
{"material": "amorphous Sc₀.₈Er₀.₂O₁.₅ on Si", "family": "amorphous insulators on silicon, germanium and other cubic channels", "design": {"channel": "Si", "host": "Sc", "guest": "Er", "share": 0.2, "nitrogen": 0}, "what": "one cell of amorphous Sc₀.₈Er₀.₂O₁.₅", "formula": "Er8Sc32O60", "method": "Quenched from the melt with the learned potential PET-MAD, which also gave the vibrations, and relaxed with its cell in r²SCAN (our DFT code). The gap with vibrations is from one snapshot, so its difference from the gap at rest is noisy. A gap is at Γ. It passes over one filled level for every 20 anions, and up to as many empty ones that are spread over fewer than ten atoms. The optical permittivity is from r²SCAN in VASP.", "check_against_measurements": {"summary": "This method failed its check, against internal photoemission from one group on 12 channels and photoemission from seven groups on silicon. Between channels, a change in the insulator's conduction edge over the channel's valence edge was 0.68 eV off (root mean square), where 0.5 was allowed and predicting no change gives 0.70. A change of insulator was 0.69 eV off for electrons, against 0.64, and 0.87 for holes, against 0.92. Without silica, both were about twice as far off as predicting no change. Against internal photoemission, the conduction edges of insulators other than silica lay 0.5 eV too low on silicon, on average, and 0.5 eV too high on germanium. Barriers for holes were 0.7 eV too high on average, and Al₂O₃'s and HfO₂'s on silicon 0.9 to 2.3 eV too high. Nine of the alloy channels weren't compared, SiGe among them. The channel's gap, which the barrier for electrons subtracts, is unchecked, as are the density, the permittivity and the bonds.", "properties": {}}, "known_limit": "Where our DFT code holds a lanthanide's 4f shell in the core, it uses pslibrary's PAW files with an added f projector. That projector was set by agreement with VASP, so a repeat in VASP isn't wholly independent.", "caveats": ["The learned potential treated Er as Y. DFT has Er with its 4f shell in the core, so the edges leave out any 4f levels.", "By our own rule, a cell is partly crystallised if its cations' strongest Bragg peak is over half a perfect crystal's. Glassy ones have 0.15 to 0.4 of it, and some lie between.", "The hybrid's gaps of these glasses can miss those of real films by about 2 eV either way. Silica's is 9.9 eV against a measured 8.9 (Afanas'ev and Stesmans, 2000)."], "quench_ps": 13.8, "partly_crystallised": false, "gap_ev": {"r2scan": 4.367, "hse06": 5.57, "dielectric_dependent_pbe0": 6.331, "dielectric_dependent_pbe0_with_vibrations": 6.104}, "cations": {"Er": {"anions_around": 6.375, "median_bond_angstrom": 2.238}, "Sc": {"anions_around": 5.625, "median_bond_angstrom": 2.091}}, "largest_force_left_ev_angstrom": 0.026, "structure_from_learned_potential": {"lattice_angstrom": [[11.027, 0.0, 0.0], [0.0, 11.027, 0.0], [0.0, 0.0, 11.027]], "sites_fractional": [["Er", 0.7488, 0.4815, 0.6542], ["Sc", 0.1057, 0.1356, 0.8605], ["Er", 0.2121, 0.8378, 0.893], ["Sc", 0.2381, 0.1844, 0.1676], ["Sc", 0.4325, 0.424, 0.1937], ["O", 0.2525, 0.1775, 0.3548], ["O", 0.1219, 0.9376, 0.4995], ["Sc", 0.6101, 0.3823, 0.9243], ["O", 0.0262, 0.7975, 0.816], ["O", 0.5711, 0.8789, 0.6538], ["O", 0.1054, 0.4709, 0.3609], ["O", 0.7307, 0.9151, 0.4773], ["O", 0.4813, 0.3398, 0.804], ["Sc", 0.4866, 0.7289, 0.7134], ["O", 0.4049, 0.2097, 0.5413], ["O", 0.7158, 0.2021, 0.5049], ["O", 0.8685, 0.6645, 0.3024], ["O", 0.3926, 0.6788, 0.5605], ["Sc", 0.0939, 0.3516, 0.6891], ["O", 0.7185, 0.3322, 0.7731], ["Sc", 0.5673, 0.1746, 0.129], ["O", 0.0843, 0.8579, 0.0546], ["Er", 0.7715, 0.0309, 0.3239], ["O", 0.3485, 0.8415, 0.0456], ["Sc", 0.8474, 0.3036, 0.15], ["O", 0.3766, 0.9688, 0.5123], ["Sc", 0.5098, 0.5635, 0.4392], ["Sc", 0.0368, 0.9186, 0.6542], ["O", 0.674, 0.0841, 0.755], ["O", 0.9903, 0.2702, 0.8207], ["O", 0.0829, 0.5297, 0.7801], ["O", 0.2353, 0.4383, 0.6099], ["O", 0.5792, 0.0175, 0.0297], ["Sc", 0.6601, 0.3266, 0.3701], ["O", 0.8541, 0.7062, 0.0266], ["Sc", 0.8979, 0.1984, 0.5495], ["Sc", 0.8005, 0.7425, 0.4568], ["Sc", 0.9105, 0.8608, 0.9374], ["O", 0.1452, 0.0186, 0.2322], ["O", 0.1779, 0.9879, 0.7607], ["Sc", 0.7553, 0.9406, 0.6608], ["O", 0.9088, 0.0567, 0.6731], ["O", 0.8692, 0.5981, 0.5429], ["O", 0.0003, 0.2127, 0.1374], ["O", 0.8246, 0.3981, 0.3111], ["Sc", 0.4543, 0.6815, 0.0163], ["Sc", 0.2358, 0.8669, 0.1869], ["Sc", 0.5408, 0.874, 0.4664], ["O", 0.7592, 0.8681, 0.8401], ["O", 0.5782, 0.7486, 0.1374], ["Sc", 0.0035, 0.0343, 0.1218], ["O", 0.6229, 0.7073, 0.4329], ["O", 0.8461, 0.5903, 0.8073], ["Sc", 0.9543, 0.546, 0.9574], ["O", 0.257, 0.3617, 0.1944], ["O", 0.231, 0.2358, 0.7674], ["O", 0.5388, 0.7887, 0.8821], ["O", 0.1475, 0.7346, 0.2801], ["O", 0.7186, 0.1974, 0.236], ["Sc", 0.4209, 0.1085, 0.372], ["Sc", 0.9855, 0.7404, 0.1788], ["Sc", 0.5682, 0.97, 0.8549], ["O", 0.3524, 0.5713, 0.1124], ["O", 0.1344, 0.7159, 0.6098], ["O", 0.5917, 0.4899, 0.2762], ["O", 0.4291, 0.0863, 0.7843], ["Er", 0.8187, 0.1772, 0.8565], ["Sc", 0.3002, 0.0956, 0.6421], ["Sc", 0.2383, 0.5934, 0.6918], ["Sc", 0.9402, 0.4874, 0.4113], ["O", 0.4742, 0.3073, 0.0416], ["O", 0.9533, 0.0408, 0.9407], ["O", 0.6, 0.4259, 0.5248], ["O", 0.5699, 0.9934, 0.3204], ["O", 0.6215, 0.6166, 0.7259], ["O", 0.3277, 0.6904, 0.8218], ["O", 0.932, 0.1194, 0.3935], ["O", 0.7136, 0.2491, 0.0099], ["O", 0.606, 0.5589, 0.9854], ["Sc", 0.4969, 0.9095, 0.1651], ["Er", 0.2529, 0.7925, 0.4593], ["Er", 0.5679, 0.2334, 0.6565], ["Sc", 0.1965, 0.5427, 0.2135], ["O", 0.1109, 0.2023, 0.5567], ["O", 0.498, 0.2657, 0.2983], ["O", 0.36, 0.5101, 0.3553], ["O", 0.9314, 0.3767, 0.5741], ["O", 0.8835, 0.9204, 0.1947], ["O", 0.3757, 0.8438, 0.3034], ["Sc", 0.7005, 0.6874, 0.8775], ["Er", 0.7165, 0.6001, 0.1685], ["O", 0.8893, 0.8151, 0.6141], ["Er", 0.259, 0.358, 0.4351], ["Sc", 0.9734, 0.6611, 0.6905], ["Sc", 0.3683, 0.2275, 0.8877], ["Sc", 0.1059, 0.0877, 0.4078], ["O", 0.8368, 0.4606, 0.0573], ["O", 0.3952, 0.0813, 0.1811], ["O", 0.2258, 0.1403, 0.9907], ["O", 0.0655, 0.5914, 0.0947]]}, "structure_after_r2scan": {"lattice_angstrom": [[10.834, 0.552, -0.017], [0.552, 11.112, -0.169], [-0.017, -0.169, 10.913]], "sites_fractional": [["Er", 0.7552, 0.4834, 0.6563], ["Sc", 0.1102, 0.1393, 0.8731], ["Er", 0.1999, 0.8351, 0.9074], ["Sc", 0.2227, 0.1957, 0.167], ["Sc", 0.436, 0.4373, 0.1919], ["O", 0.2421, 0.1941, 0.353], ["O", 0.1401, 0.8928, 0.4992], ["Sc", 0.607, 0.3939, 0.9164], ["O", 0.0177, 0.8036, 0.827], ["O", 0.5394, 0.8865, 0.6504], ["O", 0.106, 0.484, 0.3649], ["O", 0.7184, 0.9117, 0.4764], ["O", 0.4678, 0.3654, 0.7951], ["Sc", 0.4753, 0.7357, 0.7159], ["O", 0.4078, 0.2344, 0.5366], ["O", 0.7291, 0.1862, 0.4865], ["O", 0.8582, 0.6584, 0.3014], ["O", 0.386, 0.6407, 0.5842], ["Sc", 0.0825, 0.3526, 0.6935], ["O", 0.7159, 0.3362, 0.7654], ["Sc", 0.5765, 0.1847, 0.1156], ["O", 0.078, 0.8498, 0.0701], ["Er", 0.767, 0.0303, 0.3354], ["O", 0.3441, 0.8534, 0.0571], ["Sc", 0.8538, 0.2974, 0.1386], ["O", 0.3596, 0.0122, 0.4854], ["Sc", 0.512, 0.5678, 0.4431], ["Sc", 0.0536, 0.9078, 0.6562], ["O", 0.671, 0.0936, 0.741], ["O", 0.9805, 0.2731, 0.8256], ["O", 0.086, 0.5186, 0.798], ["O", 0.2129, 0.4344, 0.6029], ["O", 0.5863, 0.0275, 0.0139], ["Sc", 0.6715, 0.3245, 0.3648], ["O", 0.843, 0.7099, 0.0245], ["Sc", 0.9226, 0.1781, 0.5329], ["Sc", 0.793, 0.737, 0.4613], ["Sc", 0.8965, 0.8748, 0.9526], ["O", 0.1737, 0.0038, 0.2307], ["O", 0.1807, 0.9806, 0.7785], ["Sc", 0.7619, 0.9469, 0.6518], ["O", 0.9105, 0.052, 0.6686], ["O", 0.8731, 0.5926, 0.5502], ["O", 0.023, 0.2069, 0.1384], ["O", 0.8323, 0.3857, 0.3055], ["Sc", 0.4495, 0.6877, 0.0138], ["Sc", 0.2447, 0.8315, 0.2075], ["Sc", 0.5128, 0.8777, 0.4536], ["O", 0.7535, 0.8736, 0.8313], ["O", 0.577, 0.7568, 0.1343], ["Sc", 0.0055, 0.0269, 0.1529], ["O", 0.6147, 0.7052, 0.4486], ["O", 0.8462, 0.5881, 0.8059], ["Sc", 0.9529, 0.5351, 0.9539], ["O", 0.265, 0.3691, 0.1914], ["O", 0.2217, 0.2463, 0.7697], ["O", 0.5282, 0.8051, 0.8839], ["O", 0.1316, 0.7186, 0.2822], ["O", 0.7308, 0.1887, 0.2254], ["Sc", 0.4268, 0.1299, 0.3606], ["Sc", 0.9697, 0.7395, 0.1778], ["Sc", 0.5636, 0.9772, 0.8324], ["O", 0.3442, 0.5929, 0.1181], ["O", 0.1415, 0.6981, 0.6388], ["O", 0.5938, 0.4957, 0.2727], ["O", 0.4338, 0.1138, 0.7783], ["Er", 0.8201, 0.1734, 0.8427], ["Sc", 0.3068, 0.1208, 0.6367], ["Sc", 0.2522, 0.5674, 0.7164], ["Sc", 0.9381, 0.478, 0.4111], ["O", 0.4791, 0.3266, 0.0347], ["O", 0.9523, 0.0468, 0.9563], ["O", 0.6119, 0.4243, 0.5247], ["O", 0.5629, 0.9867, 0.3106], ["O", 0.6229, 0.6247, 0.727], ["O", 0.3305, 0.6845, 0.8433], ["O", 0.9612, 0.0806, 0.3764], ["O", 0.7177, 0.2535, 0.0004], ["O", 0.607, 0.5668, 0.9822], ["Sc", 0.5004, 0.9311, 0.1346], ["Er", 0.2317, 0.7117, 0.4596], ["Er", 0.5706, 0.2533, 0.6493], ["Sc", 0.1868, 0.542, 0.2071], ["O", 0.1174, 0.1601, 0.5698], ["O", 0.5037, 0.2823, 0.2963], ["O", 0.3512, 0.5279, 0.3596], ["O", 0.9314, 0.3604, 0.5646], ["O", 0.8708, 0.9187, 0.188], ["O", 0.3659, 0.8033, 0.3494], ["Sc", 0.6987, 0.6999, 0.8811], ["Er", 0.7126, 0.6013, 0.1658], ["O", 0.9, 0.8134, 0.6067], ["Er", 0.2716, 0.3705, 0.4277], ["Sc", 0.9731, 0.6649, 0.7012], ["Sc", 0.3651, 0.2516, 0.8864], ["Sc", 0.1556, 0.0489, 0.4154], ["O", 0.8378, 0.4576, 0.0586], ["O", 0.4056, 0.1051, 0.1733], ["O", 0.2426, 0.164, 0.9869], ["O", 0.0577, 0.5876, 0.0881]]}, "run_times": ["r²SCAN and HSE06 on the channel's crystal in our DFT code (8 atoms): 26 s on 16 vCPUs (Intel Xeon).", "melt, quench and vibrations of the glass with PET-MAD, 6 runs (100 atoms): 1,855 to 2,934 s each on 4 vCPUs (AMD EPYC).", "r²SCAN relaxation of the glass in our DFT code, 6 runs (100 atoms): 151 to 517 s each on 16 vCPUs (AMD EPYC, Intel Xeon).", "levels of the glass in our DFT code, once with HSE06 and twice with dielectric-dependent PBE0, 6 runs (100 atoms): 275 to 512 s each on 16 vCPUs (AMD EPYC, Intel Xeon).", "melt and quench of the insulator on the channel with PET-MAD, 10 runs (219 atoms): 713 to 1,562 s each on 16 vCPUs (AMD EPYC, Intel Xeon).", "r²SCAN relaxation of the stack in our DFT code, 10 runs (219 atoms): 120 to 293 s each on 16 vCPUs (AMD EPYC, Intel Xeon)."]}